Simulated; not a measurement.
{"material": "amorphous As₃₉Ge₂₇Se₃₄", "family": "selector and phase-change alloys", "design": {"base": "As", "second": "Se", "second_percent": 34, "third": "Ge", "third_percent": 27, "fourth": null, "fourth_percent": 0}, "nominal_atomic_percent": {"As": 39.0, "Ge": 27.0, "Se": 34.0}, "method": "One cell of this glass, which learned potentials quenched from the melt and DFT then relaxed. One cell's values scatter about the glass's. The melts were cooled under a load, which was chosen to bring six trial glasses near their measured densities. So fast a quench leaves more disorder than a real glass has, and the composition may really crystallise or unmix. VASP then calculated the cells in r²SCAN+rVV10 at one k-point, without spin. A cell counts as relaxed if no force is over 0.15 eV/Å. A learned potential proposes how the ions follow a strain or a field, and directions in which it slides are pinned. That can leave one cell's modulus a fifth too high. The moduli are Voigt's averages, an upper bound. Neighbours are counted within 0.4 Å of the sum of their covalent radii but not across four-membered rings, and their means are over the atoms. The mean bond length averages each kind of bond's median. The formation energy is from the elements' crystals and molecules, whose runs had their own cutoff and k-meshes, with no correction. The electrons' responses are plain r²SCAN's. The spectrum is of independent electrons on a finer mesh, with the empty bands raised by HSE06's shift. Tauc's line is fitted where α is 100,000 to 400,000 per cm. The index is at 1550 nm, from that spectrum alone. The index leaves out the defects' absorption, below the Tauc gap or under 0.25 eV in r²SCAN. A nearly gapless cell's index can be a fifth from the others'.", "check_against_measurements": {"summary": "Against measurements on chalcogenide films and glasses, this method's mean error, and its root-mean-square error in a change, were: density 3% low and 4% (32 cases, and 1 with no value); Young's modulus 14% low and 20% (32 cases); index 7% high and 11% (18 cases); dielectric constant κ 4% high and 24% (8 cases, and 2 with no value); Tauc gap 22% low and 29% (27 cases). Over amorphous materials of all sorts, they were 1% high and 2% for 50 bond lengths, and 1% high and 13% for 53 coordination numbers. Between like materials the Tauc gap did no better than predicting no change. There were too few cases to judge dielectric constant κ. No formation energy or thermal conductivity was compared.", "properties": {"density": {"bar": "met", "least_change_taken_as_resolved": "10%"}, "Young's modulus": {"bar": "missed, with an error in a change of 20%, against a bar of 13% and 44% for predicting no change", "least_change_taken_as_resolved": "22%"}, "refractive index": {"bar": "missed, with an error in a change of 11%, against a bar of 3.5% and 22% for predicting no change", "least_change_taken_as_resolved": "13%"}, "mean bond length": {"bar": "missed, with an error in a change of 2.7% among films, against a bar of 2% and 22% for predicting no change", "least_change_taken_as_resolved": "4%"}, "mean coordination number": {"bar": "missed, with an error in a change of 13% (15% among films), against a bar of 10% and 69% for predicting no change", "least_change_taken_as_resolved": "17%"}}, "failed": {"Tauc gap, between like materials": "an error in a change of 29%, against a bar of 9% and 24% for predicting no change"}}, "atoms_in_the_cell": {"As": 40, "Ge": 28, "Se": 35}, "density_g_per_cm3": 4.546, "youngs_modulus_gpa": 29.384, "mean_coordination": 2.932, "mean_bond_length_angstrom": 2.445, "formation_energy_ev_per_atom": -0.041, "static_dielectric_constant": 12.458, "refractive_index": 3.156, "tauc_gap_ev": 1.225, "bulk_modulus_gpa": 19.846, "shear_modulus_gpa": 11.723, "electronic_dielectric_constant": 9.071, "hse06_gap_between_levels_at_gamma_ev": 1.158, "failures": [], "structure_from_the_learned_potential": {"cubic_cell_side_angstrom": 14.14, "positions_angstrom": {"As": [[3.25, 13.149, 8.047], [7.515, 9.27, 6.516], [6.389, 3.745, 0.459], [9.458, 1.67, 8.423], [1.307, 10.808, 10.022], [13.047, 8.908, 10.746], [8.099, 3.368, 4.42], [12.821, 0.341, 10.185], [2.445, 8.663, 10.489], [11.992, 3.641, 3.089], [7.025, 5.553, 3.927], [1.62, 8.851, 6.556], [11.031, 9.046, 2.87], [0.52, 10.783, 7.679], [13.313, 0.009, 6.831], [11.221, 0.494, 2.561], [10.935, 3.988, 11.699], [3.18, 8.019, 8.235], [11.92, 5.157, 9.755], [5.542, 1.428, 10.239], [0.306, 5.242, 9.958], [3.587, 11.688, 10.005], [3.177, 4.738, 2.642], [12.773, 4.652, 13.286], [7.341, 2.989, 11.012], [7.495, 7.866, 8.597], [8.164, 12.547, 0.627], [9.823, 1.788, 0.991], [3.518, 2.753, 9.816], [5.91, 11.095, 6.865], [0.608, 7.295, 11.411], [10.462, 12.499, 1.482], [9.856, 0.315, 4.677], [14.09, 1.681, 8.525], [7.555, 0.776, 0.955], [13.376, 10.314, 1.089], [10.071, 6.937, 5.922], [7.347, 11.439, 2.77], [11.838, 11.527, 13.746], [14.062, 7.067, 7.193]], "Ge": [[13.064, 9.05, 8.319], [2.712, 11.208, 1.99], [2.336, 0.828, 5.479], [4.611, 9.971, 8.612], [10.263, 9.679, 13.131], [4.137, 3.159, 7.44], [12.491, 7.002, 5.269], [2.612, 4.471, 13.21], [5.18, 6.104, 5.413], [9.775, 11.105, 3.406], [0.005, 1.376, 11.923], [6.157, 4.739, 12.351], [9.6, 3.684, 2.52], [7.71, 7.177, 0.136], [4.561, 13.287, 3.236], [12.984, 2.944, 0.865], [5.475, 5.369, 2.023], [1.139, 9.949, 13.598], [0.489, 3.84, 11.979], [9.619, 8.735, 9.596], [7.631, 1.066, 12.618], [11.28, 7.31, 10.767], [2.277, 1.099, 1.083], [11.211, 1.352, 6.601], [5.498, 0.01, 8.177], [2.126, 0.773, 9.384], [9.707, 4.476, 6.005], [10.847, 1.74, 10.532]], "Se": [[7.67, 6.559, 11.979], [9.336, 7.482, 3.717], [5.534, 8.469, 5.354], [8.797, 5.023, 0.642], [3.03, 6.404, 4.383], [0.856, 2.804, 2.091], [4.521, 12.452, 1.009], [9.578, 0.024, 11.718], [9.176, 10.462, 11.182], [10.61, 12.251, 5.31], [3.057, 11.751, 4.275], [5.654, 13.947, 11.957], [10.848, 9.79, 7.839], [5.606, 7.544, 1.098], [6.761, 13.374, 4.095], [8.778, 3.957, 8.144], [12.953, 5.891, 3.152], [8.556, 9.318, 0.663], [5.253, 5.242, 7.61], [2.168, 3.214, 6.184], [7.215, 12.559, 8.304], [12.686, 9.265, 4.573], [5.76, 1.622, 6.492], [1.969, 0.066, 11.693], [0.82, 12.194, 0.856], [12.944, 0.798, 13.882], [3.977, 2.649, 13.924], [2.057, 5.945, 0.872], [14.112, 0.817, 4.733], [4.07, 5.725, 11.777], [11.051, 7.436, 13.153], [3.67, 1.357, 3.271], [11.911, 3.6, 6.198], [2.523, 9.008, 1.361], [6.111, 9.005, 10.15]]}}, "structure_relaxed_by_dft": {"cubic_cell_side_angstrom": 14.173, "positions_angstrom": {"As": [[3.355, 13.131, 8.068], [7.685, 9.391, 6.433], [6.134, 3.578, 0.422], [9.529, 1.825, 8.477], [1.504, 10.782, 10.19], [13.135, 8.935, 10.948], [8.126, 3.493, 4.545], [12.877, 0.299, 10.137], [2.538, 8.576, 10.382], [11.962, 3.39, 3.029], [7.035, 5.592, 3.819], [1.488, 9.108, 6.558], [11.158, 9.202, 2.971], [0.597, 11.011, 7.905], [13.307, 0.001, 6.87], [11.291, 0.937, 2.945], [10.998, 3.986, 11.673], [3.154, 8.126, 8.034], [11.986, 5.164, 9.698], [5.53, 1.471, 10.237], [0.309, 5.234, 9.917], [3.783, 11.674, 10.042], [2.984, 4.786, 2.789], [12.817, 4.56, 13.302], [7.298, 3.021, 11.019], [7.741, 7.852, 8.42], [8.14, 12.473, 0.372], [9.79, 1.689, 1.103], [3.497, 2.757, 9.751], [6.045, 11.156, 6.841], [0.676, 7.247, 11.371], [10.54, 12.671, 1.009], [9.779, 0.526, 4.852], [14.135, 1.684, 8.525], [7.538, 0.656, 0.86], [13.276, 10.305, 1.24], [10.223, 7.11, 6.036], [7.444, 11.446, 2.595], [11.818, 11.227, 13.634], [14.038, 7.395, 7.375]], "Ge": [[13.094, 9.353, 8.54], [2.635, 11.189, 2.046], [2.37, 0.847, 5.522], [4.722, 9.948, 8.53], [10.218, 9.425, 13.215], [4.196, 3.231, 7.398], [12.66, 7.337, 5.352], [2.527, 4.395, 13.247], [5.265, 6.217, 5.388], [9.941, 11.397, 3.063], [0.041, 1.296, 11.907], [6.054, 4.705, 12.416], [9.542, 3.618, 2.549], [7.619, 7.044, 0.23], [4.59, 13.309, 3.191], [12.888, 2.741, 0.771], [5.329, 5.211, 2.064], [1.016, 9.514, 13.928], [0.469, 3.772, 11.948], [9.658, 8.826, 9.674], [7.7, 1.061, 12.583], [11.357, 7.332, 10.719], [2.12, 1.017, 1.215], [11.238, 1.449, 6.652], [5.57, 0.054, 8.176], [2.158, 0.738, 9.319], [9.802, 4.657, 6.027], [10.957, 1.774, 10.52]], "Se": [[7.58, 6.518, 12.078], [9.435, 7.652, 3.835], [5.66, 8.586, 5.307], [8.719, 4.927, 0.65], [3.058, 6.532, 4.463], [0.742, 2.778, 2.096], [4.462, 12.383, 1.006], [9.705, 0.075, 11.723], [8.837, 10.194, 11.452], [10.633, 12.421, 5.118], [2.992, 11.902, 4.291], [5.693, 14.004, 11.921], [10.893, 10.194, 8.159], [5.48, 7.412, 1.132], [6.842, 13.388, 3.936], [8.975, 4.16, 8.23], [13.404, 6.203, 3.542], [8.677, 9.071, 0.849], [5.31, 5.319, 7.603], [2.201, 3.263, 6.171], [7.318, 12.664, 8.282], [12.464, 9.697, 4.891], [5.817, 1.677, 6.479], [2.027, 0.007, 11.608], [0.855, 11.999, 0.602], [13.074, 0.601, 13.858], [3.866, 2.527, 13.895], [1.932, 5.892, 0.862], [0.001, 0.771, 4.76], [3.98, 5.653, 11.796], [10.978, 7.201, 13.073], [3.665, 1.357, 3.276], [11.955, 3.615, 5.938], [2.343, 8.926, 1.844], [6.076, 8.629, 9.95]]}}, "run_times": ["melt and quench on a learned NEP in LAMMPS, and an anneal on PET-MAD-S 1.6, 6 runs (97 to 103 atoms): 1,035 to 1,344 s each on 4 vCPUs (AMD EPYC).", "r²SCAN+rVV10 relaxation in VASP, 6 runs (97 to 103 atoms): 377 to 1,612 s each on 16 vCPUs (AMD EPYC).", "r²SCAN response to a field in VASP, 4 runs (97 to 103 atoms): 1,789 to 7,834 s each on 16 vCPUs (AMD EPYC, Intel Xeon).", "r²SCAN+rVV10 force constants in VASP, 4 runs (97 to 103 atoms): 529 to 682 s each on 16 vCPUs (AMD EPYC).", "r²SCAN+rVV10 elastic constants in VASP, 6 runs (97 to 103 atoms): 670 to 1,112 s each on 16 vCPUs (AMD EPYC).", "HSE06 levels in VASP, 4 runs (97 to 103 atoms): 130 to 201 s each on 16 vCPUs (AMD EPYC, Intel Xeon).", "r²SCAN optical spectrum in VASP, 4 runs (97 to 103 atoms): 320 to 563 s each on 16 vCPUs (AMD EPYC, Intel Xeon)."]}